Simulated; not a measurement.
{"formula": "CsAuCl4", "space_group": "C2/c", "property": "refractive index and optical absorption", "method": {"name": "r²SCAN+rVV10 by independent particles, moved to HSE06's gap, without excitons, local fields, phonons or spin–orbit coupling", "program": "dft", "known_error": "In our tests on 54 crystals with direct gaps over 1.2 eV, it missed the refractive index measured below the gap by 3% on average, while Abbe numbers were about a quarter too high, and absorption near the edge was often only half the measured."}, "notes": ["If p, d or f levels of Au form a band edge, spin–orbit coupling mixes them, which can brighten a weak or forbidden transition, though not one that parity forbids.", "If this gap lies between the filled and the empty d levels of Au, excitations within that shell can absorb light far below it.", "The onsets share the error of HSE06's gap. In our one test on a compound with trivalent Cu, Ag or Au, the mixed-valent AgO, HSE06's gap was a few tenths of an eV narrower than the measured one, though it often overstates other metals' gaps between d levels.", "Coordinates of k are in the reciprocal axes of the conventional cell.", "The remaining notes are on the crystal's structure and ground state.", "In our tests on compounds of Rh, Ir, Pd, Pt or Au with oxygen or a halogen, the gap in r²SCAN+rVV10 was typically 30 to 50% narrower than HSE06's, which may itself be too wide."], "caution": "The crystal's structure or ground state is in some doubt; see the notes after the results.", "values": {"refractive_index_at_long_wavelengths": 1.92, "electronic_permittivity": 3.68, "refractive_index_at_589_nm": 2.01, "refractive_index_at_589_nm_by_polarisation": {"perpendicular to the ab plane": 1.83, "along b": 2.02, "along a": 2.15}, "birefringence_at_long_wavelengths": 0.256, "birefringence_at_589_nm": 0.324, "abbe_number": 12, "onset_of_direct_absorption_at_1_per_μm_eV": 3.13, "onset_above_band_gap_eV": 0.1, "onset_of_direct_absorption_at_10_per_μm_eV": 3.42, "direct_absorption_at_589_nm_per_μm": 0, "efficiency_of_an_ideal_solar_cell_0.5_μm_thick_by_direct_absorption_percent": 3.2}, "structure": {"cell": {"a": 13.476, "b": 6.176, "c": 9.123, "beta": 107.97}, "sites": [["Cs", "4e", 0, 0.158, 0.25], ["Au", "4c", 0.25, 0.25, 0], ["Cl", "8f", 0.0782, 0.3471, 0.9414], ["Cl", "8f", 0.2172, 0.0507, 0.6283]], "relaxed_in": "r²SCAN+rVV10", "starting_structure": "a calculated one from the Materials Project"}, "ground_state": {"method": "r²SCAN+rVV10", "program": "dft", "energy_above_hull_meV_per_atom": 0, "magnetic_order": "none"}, "notes_on_the_results": {"notes": ["Every transition is moved up by 1.03 eV, which makes the least direct gap 3.08 eV, as in HSE06. The band gap in HSE06 is 3.03 eV, and without phonons nothing is absorbed between the two.", "The transition across r²SCAN+rVV10's least direct gap, at the zone-boundary point k = (0.5, 0.5, −0.5), is forbidden or nearly so: its Kane energy 2|p|²/m is under 0.01 eV. The first transition at that point whose mean Kane energy is 1 eV or more lies 2.28 eV higher.", "The polarisations' onsets lie close together: their spread, from where one reaches 1 per μm to where all do, is 0.07 eV.", "Up to 10 eV, the mean ε₂, smoothed, has peaks of 3.7 at 4.2 eV, 4.7 at 5.9 eV and 2.0 at 8.3 eV.", "Sunlight (AM1.5G) offers 1.7 mA/cm² above the band gap of 3.03 eV, of which a film 500 nm thick on a mirror, with no reflection at its front, absorbs 1.3 by direct transitions. With only the radiative loss of a perfect absorber with that gap, a film's efficiency would be 3.2%.", "In hindsight, the test on AgO probably shows no error of HSE06's.", "The remaining notes are on the crystal's structure and ground state.", "Learned potentials relaxed some other structures of this formula and put them higher, and DFT didn't calculate them, so one may still be lower."]}, "run_times": {"this_property": ["HSE06 single point with band energies (12 atoms, 30 k-points, bands at 4 k-points): 23 s on 16 vCPUs (AMD EPYC).", "r²SCAN+rVV10 single point with independent-particle optics, 2 runs (12 atoms, 50 k-points): 33 s (1 k-point for the optics, 23 empty bands) and 8.1 min (64 empty bands) on 4 vCPUs (AMD EPYC).", "Together these used 41 vCPU-minutes."]}}